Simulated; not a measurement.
{"material": "amorphous SiO₂/largely crystalline HfO₂ with an oxide layer of 50% Lu and 50% Nb, at 3.6×10¹⁴ cations/cm²", "family": "thinner and thicker dipole layers between amorphous silica and largely crystalline hafnia", "design": {"dopant": "Lu", "codopant": "Nb", "share": 50, "cations": 4}, "added_cations_1e14_per_cm2": {"Lu": 1.81, "Nb": 1.81}, "method": "Learned potentials made this structure. NEP89 quenched the two films, and PET-MAD relaxed them, and then, with every mass set to 25 u, melted the middle of the stack at 5000 K, held it at 3200 K for 4.5 ps, cooled it to 1400 K in 9 ps and then to 100 K, and relaxed it. r²SCAN at 500 eV (PAW, Γ point, dipole correction) then relaxed it for up to 12 steps, towards 0.12 eV/Å. Atoms tagged 0 stayed where the potentials put them, and those tagged 2 moved as one body. The undoped stacks' and crystalline oxides' values were calculated beforehand in the DFT code, with the same PAW files. A threshold shift is the vacuum step of a blank, which is the same stack with a layer of HfO₂, less this stack's. The blank's layer has as many cations as this one. What HSE06 adds to the blank is taken from a blank with eight. No cell was tested for whether bonds still join the silica to the hafnia.", "check_against_measurements": "At this dose the method failed its check. With La, Al and Y, mean shifts from the blank were 0.165 V off, where predicting no shift gives 0.166, though the three came out in the measured order. From the stack with no layer, which wasn't the check's zero, they were 0.05 V off. The measured values were interpolated or scaled from other doses, and the other elements and quantities are unchecked at this one. No measured shift was compared for Lu. No measured shift was compared for Nb.", "limits": "There is no silicon channel, gate metal or fixed charge, and the layer was put at the interface by hand. The potentials have no explicit long-range electrostatics. PET-MAD's energies favour large dipoles more than r²SCAN's do, so it probably exaggerates differences between layers. The slab's free faces can set its gap. The melt's height is fixed by an assumed volume for each oxide, which the added thickness mostly repeats.", "note": "This is one small glass. Its step scatters from glass to glass by 0.6 to 1.2 V, depending on the layer, so only the mean of many is a prediction. A state's shares are as the DFT code divides it among the atoms, and another division would give other shares.", "zero_of_the_shifts": "The blank only adds HfO₂ to HfO₂, which should shift nothing, yet its vacuum step lies 0.21 ± 0.05 V from that of the stack with no layer, for an unknown cause. So the zero of these shifts is unsure by about that much, and those from the blank were mostly more negative than the measured ones. This layer's mean shift is negative from the blank and positive from the stack with no layer, so the calculation doesn't show which way it moves a threshold.", "threshold_shift_of_all_cells_V": {"mean": -0.045, "standard_error": 0.076, "cells": 127, "mean_from_the_stack_with_no_layer": 0.175}, "r2SCAN": {"vacuum_step_hafnia_less_silica_eV": -1.867, "slab_gap_eV": 3.419, "highest_filled_state_shares": {"O": 0.93, "Si": 0.03, "Hf": 0.0, "Lu": 0.04, "Nb": 0.0}, "lowest_empty_state_shares": {"O": 0.32, "Si": 0.01, "Hf": 0.05, "Lu": 0.0, "Nb": 0.61}, "threshold_shift_V": -0.504, "largest_force_left_eV_per_angstrom": 0.104, "dopants": {"Lu": {"effective_coordination_number": 4.5, "oxygen_bond_angstrom": 2.171, "share_of_its_oxygens_on_Si": 0.8, "share_of_its_oxygens_on_Hf": 0.6}, "Nb": {"effective_coordination_number": 4.41, "oxygen_bond_angstrom": 1.901, "share_of_its_oxygens_on_Si": 0.3, "share_of_its_oxygens_on_Hf": 0.6}}, "Si_O_Si_bridges": 38, "oxygens_on_one_Si": 20, "O_O_bonds": 0}, "structure_from_the_learned_potentials": {"cell_angstrom": [10.5, 10.5, 29.0], "elements": "O O Si O Si Si Si O O O O Si O O O O O O O Si O Si O Si O Si Si O O Si O Si O O O O O Si O O Si O Si Si O O Si O O O O Si Si O O O Si O Si O O O O O O O O Si O Si Si O O O O O Hf O O Hf Hf Hf O O Hf O O O O O Hf O O Hf Hf Hf Hf O O O O O Hf O Hf O O O Hf O O O O O O O Hf Hf Hf Hf Hf O Hf Hf O O O O O O Hf O O Hf O O O Hf O O Hf O O O Lu O Nb O O Lu O O O O O Nb", "tags": "101011100100100101101010100100100100001110111010000001001110011101100010112121111111211222211212121111211221211222221111112121111111211112211111111111111111", "positions_angstrom": [[3.737, 1.309, 10.271], [4.858, 1.587, 7.945], [5.232, 7.208, 9.747], [4.294, 5.002, 7.024], [1.652, 0.902, 16.262], [4.606, 1.138, 11.639], [3.447, 4.808, 17.165], [9.667, 4.363, 6.428], [8.791, 8.791, 8.571], [2.491, 1.316, 14.985], [9.619, 6.216, 8.091], [8.195, 3.984, 7.049], [4.549, 6.842, 11.189], [8.882, 0.385, 5.477], [7.023, 5.058, 6.693], [9.035, 0.692, 12.67], [2.601, 3.229, 6.212], [3.493, 0.467, 12.583], [0.702, 1.594, 11.452], [2.325, 1.642, 6.313], [7.253, 4.401, 17.143], [7.65, 1.052, 6.323], [4.187, 7.002, 13.92], [9.894, 7.629, 8.828], [5.991, 0.388, 11.56], [5.708, 5.776, 7.28], [1.197, 8.036, 6.552], [10.17, 5.328, 14.822], [0.794, 8.129, 8.149], [0.125, 5.529, 6.998], [6.317, 8.339, 10.08], [8.999, 10.402, 8.577], [2.305, 1.253, 7.916], [6.48, 3.689, 10.615], [0.942, 1.291, 5.57], [7.701, 0.554, 7.875], [5.988, 5.991, 8.868], [3.509, 1.893, 8.823], [7.898, 9.567, 14.11], [6.444, 7.69, 12.921], [5.962, 3.733, 12.151], [0.524, 9.231, 5.699], [5.16, 6.698, 12.676], [4.152, 7.372, 15.474], [3.08, 4.967, 18.761], [8.339, 3.732, 8.646], [0.694, 5.025, 13.496], [3.242, 3.494, 8.832], [4.696, 9.592, 7.389], [5.389, 7.23, 6.619], [7.774, 2.646, 6.27], [4.857, 0.524, 6.688], [4.173, 8.086, 7.296], [8.372, 5.413, 10.725], [3.883, 7.493, 8.79], [3.593, 0.827, 5.704], [8.037, 3.916, 10.211], [4.467, 6.004, 16.501], [9.489, 6.294, 11.484], [1.544, 5.079, 7.658], [6.196, 0.616, 5.789], [8.931, 2.797, 10.954], [4.781, 2.647, 12.283], [10.059, 7.378, 10.416], [0.556, 6.672, 5.931], [9.103, 0.282, 10.167], [5.431, 5.112, 12.771], [10.387, 0.167, 6.057], [2.803, 8.039, 6.436], [2.924, 4.26, 7.427], [9.627, 1.398, 11.303], [10.269, 0.291, 7.667], [2.671, 1.033, 19.193], [8.338, 0.992, 20.687], [5.966, 4.491, 21.7], [5.469, 8.272, 15.813], [1.691, 6.237, 22.676], [4.949, 6.212, 20.261], [1.653, 2.29, 17.164], [1.414, 6.362, 18.948], [6.543, 6.464, 17.175], [1.902, 1.418, 13.074], [6.122, 2.635, 15.429], [8.356, 7.935, 20.688], [9.376, 0.988, 22.454], [0.222, 0.932, 19.563], [9.897, 9.722, 18.024], [5.964, 0.99, 21.707], [8.162, 2.738, 22.801], [3.02, 7.989, 22.638], [6.854, 6.243, 21.081], [7.091, 5.9, 15.108], [1.896, 10.074, 17.065], [1.691, 9.734, 22.68], [3.926, 7.991, 20.695], [6.854, 2.74, 21.082], [1.197, 2.549, 19.131], [8.16, 6.233, 22.797], [7.808, 6.19, 18.881], [9.697, 2.668, 17.91], [8.894, 3.017, 15.257], [2.76, 7.985, 18.919], [9.378, 4.489, 22.441], [2.678, 7.823, 15.872], [7.996, 7.609, 14.425], [3.016, 0.986, 22.627], [10.439, 2.731, 21.738], [1.963, 5.095, 16.504], [6.854, 9.74, 21.085], [8.322, 4.397, 20.678], [0.26, 4.588, 19.122], [8.159, 9.734, 22.807], [10.438, 6.236, 21.741], [10.438, 9.734, 21.749], [5.963, 7.99, 21.708], [0.651, 4.484, 23.514], [3.952, 4.516, 20.8], [3.922, 0.962, 20.755], [6.208, 9.548, 17.367], [8.667, 4.244, 18.682], [5.904, 2.262, 17.384], [4.984, 0.55, 17.622], [9.376, 7.989, 22.45], [9.058, 8.018, 18.653], [3.018, 4.49, 22.626], [0.33, 7.958, 19.651], [2.452, 9.679, 20.848], [0.006, 6.832, 17.426], [2.419, 6.199, 20.821], [7.294, 2.636, 19.03], [0.932, 6.966, 15.54], [4.908, 9.759, 20.252], [0.65, 0.989, 23.523], [8.81, 0.848, 18.618], [1.682, 6.243, 13.807], [0.83, 10.227, 13.405], [4.316, 3.481, 17.133], [1.69, 2.736, 22.674], [0.65, 7.983, 23.521], [7.505, 9.662, 19.061], [1.442, 9.723, 18.978], [2.361, 2.989, 20.778], [7.485, 0.761, 17.046], [4.878, 2.753, 20.178], [0.343, 3.454, 15.878], [0.032, 0.929, 15.657], [9.749, 10.263, 14.309], [0.045, 5.193, 12.034], [7.907, 7.922, 16.722], [7.249, 9.331, 11.637], [8.941, 7.189, 12.707], [5.742, 7.852, 18.341], [1.171, 3.472, 13.771], [7.269, 3.508, 13.106], [10.02, 8.397, 14.921], [7.371, 3.881, 14.963]]}, "structure_after_r2SCAN": {"cell_angstrom": [10.5, 10.5, 29.0], "elements": "O O Si O Si Si Si O O O O Si O O O O O O O Si O Si O Si O Si Si O O Si O Si O O O O O Si O O Si O Si Si O O Si O O O O Si Si O O O Si O Si O O O O O O O O Si O Si Si O O O O O Hf O O Hf Hf Hf O O Hf O O O O O Hf O O Hf Hf Hf Hf O O O O O Hf O Hf O O O Hf O O O O O O O Hf Hf Hf Hf Hf O Hf Hf O O O O O O Hf O O Hf O O O Hf O O Hf O O O Lu O Nb O O Lu O O O O O Nb", "tags": "101011100100100101101010100100100100001110111010000001001110011101100010112121111111211222211212121111211221211222221111112121111111211112211111111111111111", "positions_angstrom": [[3.647, 1.22, 10.245], [4.858, 1.587, 7.945], [5.189, 7.15, 9.763], [4.294, 5.002, 7.024], [1.255, 0.681, 16.334], [4.439, 1.065, 11.649], [3.0, 4.544, 17.206], [9.667, 4.363, 6.428], [8.791, 8.791, 8.571], [2.212, 1.068, 15.13], [9.619, 6.216, 8.091], [8.195, 3.984, 7.049], [4.454, 6.701, 11.159], [8.882, 0.385, 5.477], [7.023, 5.058, 6.693], [8.853, 0.541, 12.646], [2.601, 3.229, 6.212], [3.332, 0.407, 12.615], [0.58, 1.476, 11.56], [2.325, 1.642, 6.313], [6.693, 4.096, 17.158], [7.65, 1.052, 6.323], [3.924, 6.725, 13.87], [9.894, 7.629, 8.828], [5.823, 0.308, 11.63], [5.708, 5.776, 7.28], [1.197, 8.036, 6.552], [9.843, 5.154, 14.747], [0.794, 8.129, 8.149], [0.125, 5.529, 6.998], [6.252, 8.271, 10.168], [8.999, 10.402, 8.577], [2.305, 1.253, 7.916], [6.419, 3.567, 10.582], [0.942, 1.291, 5.57], [7.701, 0.554, 7.875], [5.988, 5.991, 8.868], [3.509, 1.893, 8.823], [7.68, 9.361, 14.08], [6.211, 7.558, 13.007], [5.87, 3.584, 12.104], [0.524, 9.231, 5.699], [4.985, 6.533, 12.67], [3.778, 7.078, 15.426], [2.596, 4.691, 18.793], [8.339, 3.732, 8.646], [0.454, 4.846, 13.498], [3.242, 3.494, 8.832], [4.696, 9.592, 7.389], [5.389, 7.23, 6.619], [7.774, 2.646, 6.27], [4.857, 0.524, 6.688], [4.173, 8.086, 7.296], [8.249, 5.357, 10.725], [3.883, 7.493, 8.79], [3.593, 0.827, 5.704], [7.977, 3.852, 10.202], [4.03, 5.699, 16.462], [9.37, 6.243, 11.467], [1.544, 5.079, 7.658], [6.196, 0.616, 5.789], [8.864, 2.752, 10.989], [4.618, 2.59, 12.224], [9.99, 7.331, 10.425], [0.556, 6.672, 5.931], [9.081, 0.276, 10.148], [5.406, 4.98, 12.742], [10.387, 0.167, 6.057], [2.803, 8.039, 6.436], [2.924, 4.26, 7.427], [9.51, 1.325, 11.337], [10.269, 0.291, 7.667], [2.08, 0.707, 19.228], [7.7, 0.695, 20.75], [5.329, 4.17, 21.751], [5.086, 7.958, 15.826], [1.054, 5.916, 22.728], [4.339, 5.906, 20.326], [1.141, 2.057, 17.239], [0.87, 6.038, 18.954], [6.106, 6.192, 17.143], [1.708, 1.217, 13.189], [5.687, 2.4, 15.362], [7.718, 7.604, 20.739], [8.739, 0.668, 22.505], [-0.35, 0.572, 19.699], [9.352, 9.422, 18.104], [5.327, 0.669, 21.758], [7.525, 2.417, 22.852], [2.384, 7.668, 22.689], [6.217, 5.922, 21.132], [6.807, 5.661, 15.115], [1.312, 9.808, 17.102], [1.054, 9.413, 22.731], [3.296, 7.671, 20.769], [6.218, 2.419, 21.133], [0.579, 2.209, 19.194], [7.523, 5.912, 22.848], [7.35, 5.881, 18.844], [9.139, 2.286, 18.107], [8.485, 2.884, 15.501], [2.19, 7.681, 18.96], [8.741, 4.168, 22.493], [2.347, 7.627, 15.843], [7.754, 7.384, 14.448], [2.38, 0.666, 22.679], [9.803, 2.41, 21.789], [1.517, 4.872, 16.561], [6.218, 9.42, 21.136], [7.691, 4.086, 20.713], [-0.321, 4.302, 19.107], [7.523, 9.414, 22.858], [9.802, 5.915, 21.792], [9.801, 9.414, 21.801], [5.327, 7.67, 21.76], [0.014, 4.163, 23.565], [3.33, 4.2, 20.863], [3.298, 0.636, 20.817], [5.705, 9.255, 17.388], [8.076, 3.902, 18.72], [5.415, 1.958, 17.305], [4.46, 0.258, 17.545], [8.739, 7.668, 22.501], [8.514, 7.706, 18.705], [2.382, 4.17, 22.677], [-0.252, 7.592, 19.719], [1.834, 9.358, 20.907], [-0.406, 6.619, 17.402], [1.804, 5.878, 20.871], [6.647, 2.334, 19.061], [0.597, 6.764, 15.58], [4.291, 9.434, 20.284], [0.014, 0.668, 23.574], [8.249, 0.516, 18.717], [1.483, 5.984, 13.925], [0.639, 9.993, 13.426], [3.826, 3.193, 17.142], [1.053, 2.415, 22.726], [0.013, 7.662, 23.573], [6.929, 9.359, 19.126], [0.862, 9.404, 19.014], [1.722, 2.678, 20.833], [6.977, 0.448, 17.086], [4.236, 2.431, 20.288], [-0.006, 3.268, 15.838], [-0.311, 0.789, 15.582], [9.521, 10.051, 14.263], [-0.074, 5.128, 12.009], [7.48, 7.679, 16.74], [7.095, 9.259, 11.776], [8.743, 7.09, 12.692], [5.285, 7.512, 18.345], [0.871, 3.271, 13.813], [7.101, 3.243, 13.124], [9.74, 8.195, 14.945], [6.969, 3.653, 14.977]]}, "run_times": ["melt and quench of 2 cells with the learned potential PET-MAD, 64 runs (156 atoms): 2,317 to 8,830 s each on 4 vCPUs (AMD EPYC, Intel Xeon).", "r²SCAN relaxation, 128 runs (156 atoms): 82 to 700 s each on 16 vCPUs (AMD EPYC, Intel Xeon).", "HSE06 single point, 4 runs (156 atoms): 394 to 645 s each on 16 vCPUs (AMD EPYC, Intel Xeon)."]}